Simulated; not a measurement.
{"formula": "CsTa3O6(SeO3)2", "space_group": "P-3m1", "property": "relaxed structure and ground state", "method": {"name": "PBEsol", "program": "VASP 6.6.1", "in_general": "The crystal is relaxed with density functional theory in VASP, a plane-wave PAW code, using PBEsol, a GGA functional, with spin. DFT starts from a learned potential's guess (PET-MAD or PET-OMat) where that lies near the starting structure, and from the starting structure too where the guess goes far. A few collinear magnetic orders are tried wherever a moment survives, and the relaxation keeps the starting symmetry unless such an order lowers it. All this is at 0 K, for perfectly ordered crystals, without zero-point energy, spin–orbit coupling, a Hubbard U or long-range dispersion forces. VASP gives the energies, forces and stresses, and our own optimiser moves the atoms and the cell, with the stress corrected for the finite cutoff."}, "values": {"volume_Å3_per_atom": 15.78, "density_g_per_cm3": 6.0, "formation_energy_eV_per_atom": -2.197, "band_gap_eV": 2.6, "least_direct_gap_eV": 2.6, "magnetic_order": "none"}, "structure": {"cell": {"a": 5.544, "c": 10.671}, "sites": [["Cs", "1a", 0, 0, 0], ["Ta", "1b", 0, 0, 0.5], ["Ta", "2d", "1/3", "2/3", 0.3003], ["Se", "2d", "1/3", "2/3", 0.7495], ["O", "6i", 0.1658, 0.8342, 0.3916], ["O", "6i", 0.4934, 0.5066, 0.8243]], "relaxed_in": "PBEsol", "starting_structure": "a measured one from the Crystallography Open Database", "before_relaxation": {"space_group": "P-3m1", "cell": {"a": 5.515, "c": 10.571}, "sites": [["Cs", "1a", 0, 0, 0], ["Ta", "1b", 0, 0, 0.5], ["Ta", "2d", "1/3", "2/3", 0.3004], ["Se", "2d", "1/3", "2/3", 0.7527], ["O", "6i", 0.166, 0.834, 0.3913], ["O", "6i", 0.4934, 0.5066, 0.8253]]}}, "measured": ["Measured at an unlisted temperature: a = 5.515 Å and c = 10.571 Å (Cao et al., Inorganic Chemistry, 2015; COD 4343180). The relaxed volume is 2.0% larger. In the measured cell, the relaxed fractional coordinates put every atom within 0.04 Å of its measured place."], "notes_on_the_results": {"notes": ["Relaxed CsTa₃O₆(SeO₃)₂: space group P-3m1, 18 atoms in the primitive cell, 15.78 Å³ per atom, 6.00 g/cm³", "Neighbours: Cs has 12 O at 3.35 Å. Ta1 has 6 O at 1.97 Å [TaO₆ octahedron]. Ta2 has 6 O (3 at 1.88 and 3 at 2.13 Å) [TaO₆ octahedron, uneven bonds, angles 85 to 96°]. Se has 3 O at 1.73 Å [SeO₃ trigonal pyramid]. O1 has 2 Ta at 1.88 and 1.97 Å (175° apart). O2 has 1 Se at 1.73 Å, 1 Ta at 2.13 Å (Se–O–Ta 114°) and 2 Cs at 3.35 Å. The shortest Ta–Ta distance is 3.85 Å.", "Formation energy: −2.197 eV per atom, from bcc Cs (space group Im-3m), bcc Ta (space group Im-3m), trigonal Se (space group P3_121) and O₂ molecules.", "Magnetism: no moments survive from a start with parallel spins.", "Band gap (PBEsol): 2.60 eV, direct, at Γ."]}, "run_times": {"this_calculation": ["VASP, PBEsol single point, 2 runs (18 atoms): 43 s (81 k-points) and 2.2 min (36 k-points, spin-polarised, light settings) on 32 vCPUs (AMD EPYC).", "The learned potential PET-OMat, finite-difference Hessian to precondition DFT's relaxation (18 atoms): 11 s on 4 vCPUs (Intel Xeon).", "VASP, PBEsol relaxation (18 atoms, 36 k-points, 3 steps): 77 s on 32 vCPUs (AMD EPYC).", "VASP, PBEsol single point with band energies (18 atoms, 48 k-points, bands at 54 k-points): 2.8 min on 32 vCPUs (Intel Xeon).", "Together these used 3.7 vCPU-hours."]}}